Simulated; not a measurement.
{"formula": "Cr4Mn5Al", "space_group": "P4/mmm", "property": "relaxed structure and formation energy", "method": {"name": "r²SCAN", "program": "dft", "known_error": "On magnetic metals in our tests, it missed measured formation enthalpies by 0.08 eV per atom and volumes by 2% on average. Its competing phases and elements may have used one too. Put on one zero, their energies agreed within 0.13 meV per atom in nine of ten, but about one magnetic run in fifty ended in another state."}, "notes": ["A learned potential took the relaxation's first steps, and DFT finished it. No distortion of lower symmetry was looked for, except any that an order of spins or orbitals brings, so the crystal may be unstable against one.", "The hull is built from a list of measured and predicted phases of these elements, in the same method. Most of those were relaxed by a learned potential and then loosely by DFT, which in a few left the potential's cell as it was.", "In our tests the cohesive energies of 22 transition metals missed by 0.4 eV per atom on average, and a compound carries its elements' errors in proportion.", "The states at the Fermi level are averaged over about 0.1 eV.", "A label such as Cr1 counts that element's sites, in the structure's order.", "The formation energy is relative to antiferromagnetic bcc Cr, antiferromagnetic δ-Mn (lower in r²SCAN than its usual form) and fcc Al.", "Our list of phases has no other structure of this formula, so none was compared.", "r²SCAN puts the magnetic metals Cr, Fe and Co too low in energy beside many of their compounds, so one that has been made can seem unstable, most of all where that element is among its competing phases. In our tests, the formation energies of CoSb, Co₂P, Zr₂Co, HfCo₂, FeGe, FeSi and Cr₃Si lay about 0.1 to 0.2 eV per atom above measured ones, but those of Pt's alloys with Cr or Fe (CrPt₃, FePt, FePt₃ and Fe₃Pt) lay about as far below.", "r²SCAN can give a metal moments that are too large, or that the real one lacks, and can choose the wrong order.", "r²SCAN's large moments on Cr or Mn made several metals' volumes over 5% too large in our tests."], "structure": {"cell": {"a": 3.06, "c": 15.161}, "sites": [["Cr", "2g", 0, 0, 0.1003], ["Cr", "2g", 0, 0, 0.3013], ["Mn", "1c", 0.5, 0.5, 0], ["Mn", "2h", 0.5, 0.5, 0.2015], ["Mn", "2h", 0.5, 0.5, 0.3965], ["Al", "1b", 0, 0, 0.5]], "relaxed_in": "r²SCAN", "before_relaxation": {"source": "a calculated one from the Alexandria database", "space_group": "P4/mmm", "cell": {"a": 2.821, "c": 14.272}, "sites": [["Cr", "2g", 0, 0, 0.1001], ["Cr", "2g", 0, 0, 0.3007], ["Mn", "1c", 0.5, 0.5, 0], ["Mn", "2h", 0.5, 0.5, 0.1942], ["Mn", "2h", 0.5, 0.5, 0.3891], ["Al", "1b", 0, 0, 0.5]]}}, "values": {"formation_energy_eV_per_atom": -0.04, "energy_above_hull_meV_per_atom": 34, "cohesive_energy_eV_per_atom": 3.41, "band_gap_eV": 0.0, "states_at_fermi_level_per_eV_per_atom": 0.61, "unenhanced_sommerfeld_coefficient_mJ_per_K2_per_mol_of_atoms": 1.43, "density_g_per_cm3": 5.96, "volume_Å3_per_atom": 14.19, "magnetic_order": "ferrimagnetic", "kind_of_order_is_decided_in_this_method": true, "net_moment_μB_per_formula_unit": 6.55, "dimensions_of_bonding": 3, "is_polar": false, "nearest_neighbours_Å": {"Cr–Mn": 2.6, "Mn–Al": 2.67}, "neighbours": {"Cr1": "8 Mn (4 at 2.64 and 4 at 2.65 Å) and 6 Cr (1 at 3.04, 1 at 3.05 and 4 at 3.06 Å)", "Cr2": "8 Mn (4 at 2.60 and 4 at 2.64 Å), 1 Al at 3.01 Å and 5 Cr (1 at 3.05 and 4 at 3.06 Å)", "Mn1": "8 Cr at 2.64 Å and 6 Mn at 3.06 Å", "Mn2": "8 Cr (4 at 2.64 and 4 at 2.65 Å) and 6 Mn (1 at 2.96 and 5 at 3.06 Å)", "Mn3": "4 Cr at 2.60 Å, 4 Al at 2.67 Å and 6 Mn (1 at 2.96, 4 at 3.06 and 1 at 3.14 Å)", "Al": "8 Mn at 2.67 Å, 2 Cr at 3.01 Å and 4 Al at 3.06 Å"}, "lowest_mixture_of_other_formulas": [{"formula": "Mn3Al", "space_group": "I4/mmm", "share_of_atoms": 0.4, "formation_energy_eV_per_atom": -0.186, "structure_is_from": "our own calculations"}, {"formula": "Cr", "share_of_atoms": 0.4}, {"formula": "Mn", "share_of_atoms": 0.2}], "energy_above_that_mixture_meV_per_atom": 34}, "notes_on_the_results": {"notes": ["The relaxed crystal is itself among the listed phases, one from Alexandria."]}, "run_times": {"relaxation_and_ground_state": ["The learned potential PET-OMat, first guess at the structure, which DFT may not use (10 atoms): 17 s on 4 vCPUs (AMD EPYC).", "r²SCAN single point, 4 runs (10 atoms, spin-polarised): from 75 s (98 k-points) to 4.2 min (324 k-points, light settings) on 4 vCPUs (AMD EPYC), summing to 9.2 min.", "r²SCAN single point, 9 runs (10 atoms, spin-polarised, light settings): from 1.8 min (324 k-points) to 4.3 min (392 k-points) on 16 vCPUs (AMD EPYC), summing to 24 min.", "r²SCAN relaxation, 4 runs (spin-polarised): from 13 s (10 atoms, 288 k-points, 4 steps) to 78 s (20 atoms, 144 k-points, 15 steps) on 16 vCPUs (AMD EPYC), summing to 2.6 min.", "r²SCAN single point, 45 runs (10 atoms, spin-polarised, light settings): from 15 s to 48 s (both of those: 324 k-points) on 4 vCPUs (AMD EPYC), summing to 23 min.", "r²SCAN single point, 17 runs (spin-polarised): from 10 s (20 atoms, 162 k-points, light settings) to 26 s (20 atoms, 400 k-points) on 16 vCPUs (AMD EPYC), summing to 4.7 min.", "r²SCAN single point with band energies (10 atoms, 676 k-points, bands at 162 k-points, spin-polarised): 21 s on 16 vCPUs (AMD EPYC).", "Together these used 11 vCPU-hours."]}}